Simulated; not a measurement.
{"formula": "Tl2CdSnSe4", "space_group": "I-42m", "property": "effective masses", "method": {"name": "r²SCAN+rVV10 without spin–orbit coupling or phonons, as the bare bands' conductivity masses, averaged over each edge's carriers at 300 K", "program": "The DFT code and BoltzTraP2 26.3.1", "known_error": "Without spin–orbit coupling, masses in compounds of Tl, Pb, Bi, Po or At can be far off, and in our tests on two lead chalcogenides were about four times the measured ones or more."}, "notes": ["A carrier's mass is the harmonic mean over directions.", "The distance to the next band is the least at one k-point, among the states within 0.1 eV of the edge.", "Spin–orbit coupling on its heavy atoms can change the masses markedly.", "Coordinates of k are in the reciprocal axes of the conventional cell.", "The remaining notes are on the crystal's structure and ground state.", "Without spin–orbit coupling, a narrow gap in r²SCAN+rVV10 of a compound of Sb, Te, Hg or Tl can be too wide as well as too narrow.", "With spin–orbit coupling a gap in r²SCAN+rVV10 is usually too narrow, so it needn't be nearer the real one than the gap without."], "structure": {"cell": {"a": 8.045, "c": 6.885}, "sites": [["Tl", "4c", 0, 0.5, 0], ["Cd", "2a", 0, 0, 0], ["Sn", "2b", 0, 0, 0.5], ["Se", "8i", 0.1739, 0.1739, 0.2655]], "relaxed_in": "r²SCAN+rVV10", "starting_structure": "a calculated one, made by putting other elements into a structure from the Materials Project or the Crystallography Open Database and relaxing it with the learned potential PET-OMat"}, "values": {"electron_mass_mₑ": 0.51, "electron_masses_by_direction_mₑ": {"in the ab plane": 0.45, "along c": 0.71}, "electron_density_of_states_mass_mₑ": 0.52, "effective_density_of_conduction_states_at_300_K_per_cm3": 9.4e+18, "conduction_bottom_at": "zone-boundary point k = (1, 0, 0)", "distance_to_the_next_conduction_band_eV": 0.92, "hole_mass_mₑ": 0.5, "hole_masses_by_direction_mₑ": {"in the ab plane": 0.37, "along c": 1.6}, "hole_density_of_states_mass_mₑ": 0.59, "effective_density_of_valence_states_at_300_K_per_cm3": 1.2e+19, "valence_top_at": "zone-boundary point k = (1, 0, 0)", "distance_to_the_next_valence_band_eV": 0.94}, "ground_state": {"method": "r²SCAN+rVV10", "program": "dft", "energy_above_hull_meV_per_atom": 0, "magnetic_order": "none"}, "run_times": {"this_property": ["r²SCAN+rVV10 single point with band energies, 2 runs (8 atoms, 5×5×5 k-mesh): 23 s (bands at 36 k-points) and 29 s (bands at 35 k-points) on 4 vCPUs (Intel Xeon).", "r²SCAN+rVV10 single point with band energies, 4 runs (8 atoms, 5×5×5 k-mesh): from 12 s (bands at 160 k-points) to 25 s (bands at 320 k-points) on 16 vCPUs, summing to 69 s.", "BoltzTraP2, band interpolation and Boltzmann transport (8 atoms, 2 bands, 296 irreducible k-points): 8 s on 4 vCPUs (AMD EPYC).", "Together these used 22 vCPU-minutes."]}}